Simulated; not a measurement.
{"formula": "Y2Zr", "space_group": "I4/mmm", "property": "plasma frequency and Fermi velocity", "method": {"name": "r²SCAN", "program": "The DFT code and BoltzTraP2 26.3.1", "known_error": "In our tests on 28 metals, its plasma frequencies missed the measured ones by 13% in the median and were mostly too high, most of all in the magnets Fe and FeSn, at 1.7 and 2.6 times the measured."}, "notes": ["BoltzTraP2 interpolated the bands from 1330 irreducible k-points. The sums over the Fermi surface are at 300 K, without spin–orbit coupling. The plasma frequency is Drude's, unscreened. All electrons are taken to have one mean free path λ, which isn't calculated. Correlations that make electrons heavier are left out.", "These are the figures of the magnetic order that is given, and can change much with that order.", "The remaining notes are on the crystal's structure and ground state.", "r²SCAN can give a metal moments that are too large, or that the real one lacks, and can choose the wrong order."], "caution": "The crystal's structure or ground state is in some doubt; see the notes after the results.", "values": {"plasma_frequency_eV": 2.14, "rms_fermi_velocity_1e5_m_per_s": 2.32, "resistivity_times_mean_free_path_1e-16_ohm_m2": 26.9, "lowest_plasma_frequency_eV": 2.06, "highest_plasma_frequency_eV": 2.18, "resistivity_times_mean_free_path_along_best_axis_1e-16_ohm_m2": 26.0, "resistivity_times_mean_free_path_along_worst_axis_1e-16_ohm_m2": 28.8}, "structure": {"cell": {"a": 3.46, "c": 14.943}, "sites": [["Y", "4e", 0, 0, 0.346], ["Zr", "2a", 0, 0, 0]], "relaxed_in": "r²SCAN", "starting_structure": "a calculated one from the Alexandria database"}, "ground_state": {"method": "r²SCAN", "program": "dft", "energy_above_hull_meV_per_atom": 130, "magnetic_order": "antiferromagnetic"}, "notes_on_the_results": {"notes": ["The plasma frequency is 2.18 eV in the ab plane and 2.06 along c, with a root mean square of 2.14. On their own k-mesh, these sums have 0.97 states per eV and atom at the Fermi level.", "The resistivity times λ is 26.0 × 10⁻¹⁶ Ω m² in the ab plane and 28.8 along c, with a harmonic mean of 26.9.", "The remaining notes are on the crystal's structure and ground state.", "Another structure of this formula, one built by analogy with a form of Sc₂Zr, in space group C2/m, lies 35 meV per atom below the crystal."]}, "run_times": {"this_property": ["r²SCAN single point with band energies, 8 runs (6 atoms, 1,600 k-points, spin-polarised): from 16 s (bands at 320 k-points) to 71 s (bands at 665 k-points) on 16 vCPUs, summing to 4.8 min.", "BoltzTraP2, band interpolation and Boltzmann transport, 4 runs (6 atoms, 16 bands): from 4 s (84 irreducible k-points) to 12 s (1,330 irreducible k-points) on 4 vCPUs (Intel Xeon), summing to 25 s.", "Together these used 78 vCPU-minutes."]}}